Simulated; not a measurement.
{"formula": "Ag2S", "space_group": "P2_12_12", "property": "relaxed structure and formation energy", "method": {"name": "r²SCAN+rVV10", "program": "dft"}, "notes": ["The hull is built from a list of measured and predicted phases of these elements, in the same method. Most of those were relaxed by a learned potential and then loosely by DFT, which in a few left the potential's cell as it was.", "In our tests the cohesive energies of 22 transition metals missed by 0.4 eV per atom on average, and a compound carries its elements' errors in proportion.", "The formation energy is relative to fcc Ag and orthorhombic S₈.", "r²SCAN+rVV10 puts Cu's and Ag's filled d levels too high, so such a compound's gap is typically 0.6 to 1.1 eV too narrow, and can close."], "caution": "Some of these results are doubtful; see the notes after them.", "values": {"formation_energy_eV_per_atom": -0.079, "energy_above_hull_meV_per_atom": 29, "cohesive_energy_eV_per_atom": 3.22, "band_gap_eV": 0.38, "gap_is_direct": false, "least_direct_gap_eV": 1.2, "density_g_per_cm3": 6.81, "volume_Å3_per_atom": 20.13, "magnetic_order": "none", "dimensions_of_bonding": 3, "is_polar": false, "nearest_neighbours_Å": {"Ag–S": 2.46}, "neighbours": {"Ag": "3 S (1 at 2.46, 1 at 2.50 and 1 at 2.83 Å, the nearest two 153° apart) and 5 Ag (2 at 2.89, 2 at 2.91 and 1 at 3.11 Å)", "S": "6 Ag (2 at 2.46, 2 at 2.50 and 2 at 2.83 Å)"}, "lowest_mixture_of_other_formulas": [{"formula": "Ag7S4", "space_group": "Pnma", "share_of_atoms": 0.917, "formation_energy_eV_per_atom": -0.067, "structure_is_by_analogy": true}, {"formula": "Ag", "share_of_atoms": 0.083}], "energy_above_that_mixture_meV_per_atom": -17}, "measured": ["Measured on Ag2S (P21/c): band gap 1.1 eV (approximate value).", "Measured on Ag2S (P21/c): band gap 1.0 eV (diffuse reflectance spectroscopy).", "Measured on Ag2S (α): band gap 1.0 eV (approximate).", "Measured on Ag2S (P21/c): band gap 0.9 eV (300 K).", "Measured on Ag2S (monoclinic, P21/c): band gap 1.0 eV.", "Measured on Ag2S (P21/c): cohesive energy 3.03 eV per atom (heats of formation).", "Measured on Ag2S (acanthite, P21/c): density 7.22 g/cm³.", "Measured on Ag2S (argentite/acanthite): density 7.3 g/cm³.", "Measured on Ag2S (P21/c): density 7.326 g/cm³ (298 K).", "Measured on Ag2S (P21/c): formation enthalpy -32 kJ/mol, or -0.11 eV/atom (298 K, thermochemical tables).", "Measured on Ag2S (P21/c): formation enthalpy -32 kJ/mol (298 K, thermochemical tables).", "Measured on Ag2S (P21/c): formation enthalpy -7.6 kcal/mol (298 K).", "Measured on Ag2S (P21/c): volume 18.93 Å³/atom (diffraction).", "Measured on Ag2S (P21/c): volume 18.90 Å³/atom (diffraction)."], "structure": {"cell": {"a": 5.37, "b": 5.589, "c": 4.025}, "sites": [["Ag", "4c", 0.2279, 0.329, 0.4129], ["S", "2a", 0, 0, 0.1419]], "relaxed_in": "r²SCAN+rVV10", "before_relaxation": {"source": "a calculated one from the Materials Project", "space_group": "P2_1", "cell": {"a": 4.216, "b": 5.745, "c": 5.702, "beta": 102.08}, "sites": [["Ag", "2a", 0.0105, 0, 0.4808], ["Ag", "2a", 0.0821, 0.0864, 0.9953], ["S", "2a", 0.3128, 0.7651, 0.7955]]}}, "notes_on_the_results": {"notes": ["DFT reaches this structure both by itself and after a learned potential has taken the relaxation's first steps. No distortion of lower symmetry was looked for, except any that an order of spins or orbitals brings, so the crystal may be unstable against one.", "With a gap as narrow as this crystal's, r²SCAN+rVV10 can put the wrong valley lowest, as it does in Ge.", "The crystal's relaxation began in space group P2_1 with 6 atoms in the primitive cell, and ended within 0.03 Å of the higher symmetry of space group P2_12_12.", "Through its 3 S, Ag shares an edge with 1 Ag, and corners with 13 Ag (Ag–S–Ag 71 to 174°).", "The crystal lies 29 meV per atom above another structure of this formula, one from the Materials Project in space group Cmcm. That structure has a formation energy of −0.107 eV per atom and 19.3 Å³ per atom, and is listed with 12 atoms in its primitive cell. On its own mesh of k-points, that structure's gap is 1.0 eV in r²SCAN+rVV10. The Materials Project or the COD lists a sample in that space group.", "No moments survive from a start with parallel spins.", "The band gap is indirect, from the zone-boundary point k = (0, 0, 0.5) to Γ. The least direct gap lies at a point near k = (0, 0, 0.14). Here k is in the reciprocal axes of the conventional cell."], "on_the_method": {"known_error": "On compounds with a large volume per atom in our tests, it missed measured formation enthalpies by 0.06 eV per atom and volumes by 1.7% on average. Its competing phases and elements may have used any of our builds. Put on one zero, their energies agreed within 0.13 meV per atom in nine of ten, but about one magnetic run in fifty ended in another state."}}, "run_times": {"relaxation_and_ground_state": ["The learned potential PET-MAD, first guess at the structure, which DFT may not use (6 atoms): 10 s on 4 vCPUs (AMD EPYC).", "r²SCAN+rVV10 single point, 7 runs (6 atoms): from 6 s (96 k-points, light settings) to 33 s (384 k-points) on 4 vCPUs (Intel Xeon), summing to 2.0 min.", "r²SCAN+rVV10 relaxation (6 atoms, 144 k-points, 15 steps): 34 s on 16 vCPUs (Intel Xeon).", "r²SCAN+rVV10 relaxation, 3 runs (6 atoms): from 12 s (160 k-points, 3 steps) to 26 s (40 k-points, 8 steps) on 4 vCPUs (Intel Xeon), summing to 54 s.", "r²SCAN+rVV10 single point with band energies (6 atoms, 200 k-points, bands at 190 k-points): 8 s on 16 vCPUs (Intel Xeon).", "r²SCAN+rVV10 single point with band energies, 2 runs (6 atoms, 200 k-points): 18 s (bands at 7 k-points) and 21 s (bands at 22 k-points) on 4 vCPUs (Intel Xeon).", "Together these used 26 vCPU-minutes."]}}